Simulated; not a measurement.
{"formula": "PbNi2GeO6", "space_group": "R3", "property": "electric field gradients and quadrupole couplings", "method": {"name": "r²SCAN+U (U = 2.4 eV on Ni)", "program": "our DFT code", "known_error": "In our tests on 74 crystals, none a known magnet or with a U, 83 quadrupole couplings lay typically 10% from the measured ones, but small ones can be far off, and in four salts with nearly degenerate d orbitals Fe's Mössbauer splittings were mostly 1.6 to 3 times too large."}, "notes": ["The gradients are for atoms at rest. Vzz is the tensor's principal value of largest size. A coupling is the size of eQVzz/h, for the isotope's tabulated quadrupole moment Q (Stone, IAEA, INDC(NDS)-0833, 2021). A site's number counts its element's sites in the structure's order.", "Spin–orbit coupling is left out, which can move the gradients at and beside Pb. In our tests it moved some heavy elements' by next to nothing, and Bi's in Bi₂Se₃ by over half.", "We haven't compared a gradient at Pb with measurement, so the known error doesn't cover it.", "The gradients are those of the magnetic state, whose order, uneven filling of the orbitals or slight distortion can give a site a gradient or an asymmetry that the structure's symmetry forbids. Where it makes a site's atoms differ, the largest is given. An NQR line leaves out the hyperfine field of that order, which would split it.", "The remaining notes are on the crystal's structure and ground state.", "In our tests on oxides of divalent Mn or Ni, the gap in r²SCAN with a U was mostly too narrow, by up to 1.8 eV.", "r²SCAN+U can choose the wrong magnetic order, or give one to a crystal that really has none."], "caution": "Some of these results are doubtful; see the notes after them.", "structure": {"cell": {"a": 5.175, "c": 13.826}, "sites": [["Pb", "3a", 0, 0, 0], ["Ni", "3a", 0, 0, 0.208], ["Ni", "3a", 0, 0, 0.7152], ["Ge", "3a", 0, 0, 0.509], ["O", "9b", 0.0012, 0.3566, 0.7816], ["O", "9b", 0.0601, 0.6849, 0.2724]], "relaxed_in": "r²SCAN+U (U = 2.4 eV on Ni)", "starting_structure": "a calculated one from the Alexandria database"}, "values": {"sites": {"Pb": {"Vzz_1e21_V_per_m2": 15.1, "asymmetry": 0.0}, "Ni1": {"Vzz_1e21_V_per_m2": 0.22, "asymmetry": 0.0, "isotope": "61Ni", "quadrupole_coupling_size_MHz": 0.873, "highest_NQR_line_MHz": 0.437}, "Ni2": {"Vzz_1e21_V_per_m2": 0.185, "asymmetry": 0.0, "isotope": "61Ni", "quadrupole_coupling_size_MHz": 0.723, "highest_NQR_line_MHz": 0.361}, "Ge": {"Vzz_1e21_V_per_m2": 2.41, "asymmetry": 0.0, "isotope": "73Ge", "quadrupole_coupling_size_MHz": 11.4, "highest_NQR_line_MHz": 1.9}, "O1": {"Vzz_1e21_V_per_m2": 7.91, "asymmetry": 0.5, "Vzz_axis": "towards a neighbouring Ge", "isotope": "17O", "quadrupole_coupling_size_MHz": 4.9, "highest_NQR_line_MHz": 1.41}, "O2": {"Vzz_1e21_V_per_m2": 7.86, "asymmetry": 0.39, "Vzz_axis": "at 38° to its shortest bond (to Ge)", "isotope": "17O", "quadrupole_coupling_size_MHz": 4.87, "highest_NQR_line_MHz": 1.42}}}, "ground_state": {"method": "r²SCAN+U", "program": "our DFT code", "energy_above_hull_meV_per_atom": 65, "magnetic_order": "ferrimagnetic"}, "notes_on_the_results": {"notes": ["By Löwdin's projections, O1's p orbital along the axis of Vzz holds 1.55 electrons, and the two across it 1.77 each on average; O2's p orbital along the axis of Vzz holds 1.53 electrons, and the two across it 1.76 each on average. These counts move charge from anions to cations, so they compare only between sites with like neighbours, and to about 0.03 electron. In our tests such counts followed large changes of a gradient, but not always those of about 10%.", "The gradient at Ni1 and Ni2 is less sure than the known error says. In our repeats of gradients over 0.3 × 10²¹ V/m² that passed our other checks, our DFT code's and VASP's sizes differed by over a quarter at 17 of 48 sites of Ni and 12 of 44 of Ir, against 4% of all others.", "The remaining notes are on the crystal's structure and ground state.", "Its opposed Ni moments are equal, as in an antiferromagnet, and it counts as ferrimagnetic only because no symmetry relates their sites."]}, "run_times": {"this_property": ["Our DFT code, r²SCAN+U single point with electric field gradients (10 atoms, 392 k-points, spin-polarised): 1.8 min on 4 vCPUs (Intel Xeon).", "Our DFT code, r²SCAN+U single point (10 atoms, 392 k-points, spin-polarised): 2.0 min on 4 vCPUs (Intel Xeon).", "Together these used 15 vCPU-minutes."]}}